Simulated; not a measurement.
{"formula": "SrGeTe3", "space_group": "P2_1/c", "property": "spin–orbit splittings at the band edges", "method": {"name": "r²SCAN with spin–orbit coupling", "program": "dft", "known_error": "In our tests on 11 semiconductors with no atom heavier than tellurium, r²SCAN's split-off energies were typically 5% under the measured ones (in Carrier and Wei, arXiv:cond-mat/0403409), while its gaps are usually too narrow, and its spin splittings have had only one test against measurement (Sakano et al., arXiv:1205.3005)."}, "notes": ["The bands, and so the gap, were made self-consistent with spin–orbit coupling, with no atom moved.", "The crystal has an inversion, which with time reversal keeps every level twofold, so no band's spins are split.", "The remaining notes are on the crystal's structure and ground state.", "Without spin–orbit coupling, a narrow gap in r²SCAN+rVV10 of a compound of Sb, Te, Hg or Tl can be too wide as well as too narrow."], "values": {"r²SCAN_gap_without_the_coupling_eV": 0.63, "r²SCAN_gap_with_the_coupling_eV": 0.54, "valence_top_at": "Γ", "conduction_bottom_at": "Γ", "valence_spin_splitting_meV": 0, "valence_spin_splitting_coefficient_α_eV_Å": 0, "conduction_spin_splitting_meV": 0, "conduction_spin_splitting_coefficient_α_eV_Å": 0}, "structure": {"cell": {"a": 8.554, "b": 11.504, "c": 8.002, "beta": 114.02}, "sites": [["Sr", "4e", 0.137, 0.0465, 0.3196], ["Ge", "4e", 0.2886, 0.6958, 0.1892], ["Te", "4e", -0.0009, 0.6973, 0.5707], ["Te", "4e", 0.2689, 0.0153, 0.7731], ["Te", "4e", 0.4594, 0.6717, 0.9785]], "relaxed_in": "r²SCAN+rVV10", "starting_structure": "a calculated one from the Open Quantum Materials Database"}, "ground_state": {"method": "r²SCAN+rVV10", "program": "dft", "energy_above_hull_meV_per_atom": 88, "magnetic_order": "none"}, "notes_on_the_results": {"notes": ["Without the coupling, neither edge is a threefold level that lies clear of the other bands, so no split-off energy is given."]}, "run_times": {"this_property": ["r²SCAN single point (20 atoms, 20 k-points): 51 s on 4 vCPUs (Intel Xeon).", "r²SCAN single point (20 atoms, 60 k-points): 14 s on 16 vCPUs (AMD EPYC).", "r²SCAN single point with band energies, 4 runs (20 atoms, 40 k-points): from 10 s (bands at 10 k-points) to 1.7 min (bands at 85 k-points) on 16 vCPUs, summing to 2.4 min.", "r²SCAN+SOC single point with band energies (20 atoms, 24 k-points, with a search for the band edges over many further k-points): 31 s on 16 vCPUs (AMD EPYC).", "Together these used 53 vCPU-minutes."]}}